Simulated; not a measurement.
{"formula": "Sr4Cu2Fe3O8Se2", "space_group": "I4/mmm", "property": "surface energy and work function", "of": {"face": "(1 0 1)", "terminations": ["2 Cu, with 2 Se at 0.16 Å beneath it as cut", "2 Sr, with 2 O at 0.16 Å beneath it as cut"]}, "method": {"name": "r²SCAN on a slab", "program": "dft", "known_error": "In our r²SCAN tests on four faces of Fe and Ni, work functions were 0.25 to 1.0 eV too low, and Fe's mean surface energy matched measurement; other magnets' are untested."}, "notes": ["The slab was started in the crystal's magnetic order, and no other was tried at the face.", "The surface stress is rough: in our test on one face of a metal, it went from 0.8 to 1.9 N/m with the mesh and the thickness.", "The moments are sizes, for each element's outermost atoms, however deep those lie. Each is within a sphere whose radius is about 0.4 of its atom's shortest bond, so a change in that bond at the face changes the value by that alone.", "The slab's two sides differ, so its energy and stress are their means, and any pair of numbers is in the order of the terminations.", "The slab is bare and stoichiometric. A learned potential (PET-OMat) chose its cut and starting positions, from which r²SCAN relaxed it, with its middle held. A reconstruction may have been missed, and no other thickness was tried.", "The remaining notes are on the crystal's structure and ground state.", "r²SCAN binds monovalent Cu in oxides too weakly against divalent Cu and the metal, by about 0.1 eV for each Cu atom in our test against measurement. So it makes Cu₂O unstable against CuO and Cu, though the real one is stable.", "Without a U, r²SCAN can turn an insulating oxide or halide with moments into a metal.", "r²SCAN can give a metal moments that are too large, or that the real one lacks, and can choose the wrong order."], "caution": "The crystal's structure or ground state is in some doubt; see the notes after the results.", "values": {"mean_surface_energy_J_per_m2": 0.94, "work_function_eV": [5.77, 2.21], "mean_tensile_surface_stress_averaged_over_directions_N_per_m": 1.2, "outer_atoms_move_out_from_slab_middle_A": [{"Cu": -0.44}, {"Sr": -0.01}], "moment_within_spheres_of_topmost_atoms_μB": [{"Fe": 3.49}, {"Fe": 3.56}], "their_moment_within_spheres_in_the_crystal_μB": [{"Fe": 3.54}, {"Fe": 3.54}]}, "structure": {"cell": {"a": 3.896, "c": 36.241}, "sites": [["Sr", "4e", 0, 0, 0.3426], ["Sr", "4e", 0, 0, 0.4483], ["Cu", "4d", 0, 0.5, 0.25], ["Fe", "2a", 0, 0, 0], ["Fe", "4e", 0, 0, 0.1061], ["O", "4c", 0, 0.5, 0], ["O", "4e", 0, 0, 0.0552], ["O", "8g", 0, 0.5, 0.117], ["Se", "4e", 0, 0, 0.2083]], "relaxed_in": "r²SCAN", "starting_structure": "a calculated one from the Open Quantum Materials Database", "slab": {"atoms": 114, "thickness_A": 11.6, "surface_cell": {"a": 7.79, "b": 18.33, "gamma": 96.1}}}, "ground_state": {"method": "r²SCAN", "program": "dft", "energy_above_hull_meV_per_atom": 3, "magnetic_order": "ferrimagnetic"}, "notes_on_the_results": {"notes": ["The cut breaks 14.1 Sr–O (2.44 to 3.07 Å), 5.6 Sr–Se (3.31 to 3.32 Å), 4.2 Fe–O (1.88 to 2.02 Å), 2.8 Cu–Cu (2.75 to 2.76 Å) and 2.8 Cu–Se (2.47 Å) bonds per nm², for the two new faces together.", "Another cut of this face gives 0.89 J/m², as the mean of its two sides.", "The remaining notes are on the crystal's structure and ground state.", "In its magnetic order, a distortion shifts atoms by up to 0.07 Å, which is averaged out in the structure that is given."]}, "run_times": {"this_property": ["The learned potential PET-OMat, first guess at the structure, which DFT may not use (38 atoms): 8 s on 4 vCPUs (AMD EPYC).", "The learned potential PET-OMat, screening and relaxations of candidate slabs, 5 runs: from 11 s (at most 96 atoms) to 5.2 min (at most 129 atoms, 6 faces) on 16 vCPUs (AMD EPYC), summing to 14 min.", "r²SCAN relaxation in a fixed cell, 4 runs (spin-polarised, cell with vacuum): from 2.4 min (38 atoms, 49 k-points, 6 steps) to 21 min (114 atoms, 10 k-points, 15 steps) on 16 vCPUs (AMD EPYC), summing to 53 min.", "r²SCAN single point, 7 runs (spin-polarised): from 2.4 min (38 atoms, 100 k-points, cell with vacuum) to 15 min (114 atoms, 21 k-points, cell with vacuum) on 16 vCPUs (AMD EPYC), summing to 54 min.", "Together these used 32 vCPU-hours.", "These runs were for 4 cuts of its faces together."]}}